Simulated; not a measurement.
{"formula": "Cs2CoF4", "space_group": "I4/mmm", "property": "Bader charges", "method": {"name": "r²SCAN+U (U = 2.3 eV on Co), with Bader's analysis of the density", "program": "our DFT code", "known_error": "In our tests on over 100 crystals, our DFT code's and VASP's mean charges of an element differed by 0.01 e in the median, and by about 0.3 e at most, in perchlorates, where our DFT code's match a calculation with all the electrons."}, "notes": ["A Bader charge is not an oxidation state: in a salt it's usually smaller, and in an alloy it also counts how the atoms share the space.", "Our own script averages the atoms' charges, and gives any maximum of the density on a bond between two like atoms of a non-metal or metalloid to those atoms.", "The remaining notes are on the crystal's structure and ground state.", "In our tests on five chlorides and bromides, the gap in r²SCAN with a U was up to 1.5 eV too narrow. We have tested no fluoride, whose gap may be several eV too narrow.", "r²SCAN+U can choose the wrong magnetic order, or give one to a crystal that really has none."], "structure": {"cell": {"a": 4.255, "c": 14.591}, "sites": [["Cs", "4e", 0, 0, 0.3524], ["Co", "2a", 0, 0, 0], ["F", "4c", 0, 0.5, 0], ["F", "4e", 0, 0, 0.1374]], "relaxed_in": "r²SCAN+U (U = 2.3 eV on Co)", "starting_structure": "a calculated one from the Alexandria database"}, "values": {"mean_charges_e": {"Cs": 0.91, "Co": 1.53, "F": -0.83}, "mean_basin_volumes_Å3": {"Cs": 33.0, "Co": 9.3, "F": 14.2}}, "ground_state": {"method": "r²SCAN+U", "program": "our DFT code", "energy_above_hull_meV_per_atom": 0, "magnetic_order": "antiferromagnetic"}, "run_times": {"this_property": ["Our DFT code, r²SCAN+U single point with Bader charges (14 atoms, 144 k-points, spin-polarised): 36 s on 16 vCPUs (Intel Xeon)."]}}